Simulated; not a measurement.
{"formula": "Zr2V3Co", "space_group": "Amm2", "property": "magnetic ground state among collinear orders", "method": {"name": "r²SCAN", "program": "dft", "known_error": "On metals of V to Ni other than oxides and halides in our tests, it told rightly whether a magnet has a net moment or is an antiferromagnet in 82 of 96, made strong magnets' net moments 14% too large on average, and gave moments to 13 of 22 that have no magnetic order. Its competing phases and elements may have used any of our builds. Put on one zero, their energies agreed within 0.13 meV per atom in nine of ten, but about one magnetic run in fifty ended in another state."}, "notes": ["The moments are spins alone, and a site's is that within a sphere whose radius is about 0.4 of its atom's shortest bond.", "A label such as V1 counts that element's sites, in the structure's order.", "The polarisation is averaged over about 0.1 eV.", "Moments that are too large can reverse the polarisation's sign, as they do in iron.", "r²SCAN puts the magnetic metals Cr, Fe and Co too low in energy beside many of their compounds, so one that has been made can seem unstable, most of all where that element is among its competing phases.", "In our tests r²SCAN made most magnetic metals' net moments too large, a few by over half. A weak moment can be several times too large, and even a large one may not be real."], "caution": "Some of these results are doubtful; see the notes after them.", "values": {"magnetic_order": "ferrimagnetic", "kind_of_order_is_decided_in_this_method": false, "net_moment_μB_per_formula_unit": 0.25, "magnetisation_T": 0.03, "site_moments_μB": {"V1": -0.61, "V2": 0.52, "V3": -0.37, "V4": 0.67, "Co": -0.06}, "spin_polarisation_at_fermi_level_percent": 7, "list_of_orders": [{"order": "the ground state's order (spins opposed in all of the V1–V4 pairs at 2.51 Å and all of the V2–V3 pairs at 2.55 Å)", "energy_meV_per_magnetic_atom": 0}, {"order": "spins opposed in all of the V2–V3 pairs at 2.55 Å (0.2 to 0.5 μB on only 5/6 of the V)", "energy_meV_per_magnetic_atom": 3.6}, {"order": "spins opposed in all of the V2–V3 pairs at 2.55 Å (0.2 μB on only half of the V)", "energy_meV_per_magnetic_atom": 4.0}]}, "structure": {"cell": {"a": 8.314, "b": 5.245, "c": 8.709}, "sites": [["Zr", "4c", 0.1944, 0, 0], ["Zr", "4c", 0.3224, 0, 0.3325], ["V", "2a", 0, 0, 0.5051], ["V", "2b", 0.5, 0, 0.8579], ["V", "4c", 0.2669, 0, 0.6675], ["V", "4d", 0, 0.2512, 0.2512], ["Co", "4e", 0.5, 0.2498, 0.5884]], "relaxed_in": "r²SCAN", "starting_structure": "a calculated one, made by putting other elements into a structure from the Materials Project or the Crystallography Open Database and relaxing it with the learned potential PET-OMat"}, "ground_state": {"method": "r²SCAN", "program": "dft", "energy_above_hull_meV_per_atom": 32}, "notes_on_the_results": {"notes": ["Another order lies about as low in the rougher runs, and the net moment is small, so the kind of order isn't decided.", "By their coarse meshes of k-points, the list's energies can be several meV off.", "Another structure of this formula, one built by analogy with a form of Zr₂V₃Fe, in space group R-3m, lies 20 meV per atom below the crystal.", "Spins are opposed in all of the V1–V4 pairs at 2.51 Å and in all of the V2–V3 pairs at 2.55 Å. DFT often gives a metal weak moments that the real one lacks, so this one's may not be real.", "This is the lowest state found from 27 collinear starts. The list's distances and energies, per V, are from rougher runs with fewer k-points, on the structure relaxed from parallel spins. Some spins of a parallel start turned over by themselves, so there is no relaxed parallel state to compare with. The list leaves out the state without moments, which lies at +4.4."]}}